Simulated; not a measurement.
{"formula": "Ca3Pd7Ag2", "space_group": "R-3m", "property": "relaxed structure and formation energy", "method": {"name": "r²SCAN", "program": "dft", "known_error": "On alloys and other crystals with few anions or none in our tests, it missed measured formation enthalpies by 0.05 eV per atom and volumes by 1.5% on average. Its competing phases and elements may have used any of our builds. Put on one zero, their energies agreed within 0.13 meV per atom in nine of ten, but about one magnetic run in fifty ended in another state."}, "notes": ["A learned potential took the relaxation's first steps, and DFT finished it. No distortion of lower symmetry was looked for, except any that an order of spins or orbitals brings, so the crystal may be unstable against one.", "The hull is built from a list of measured and predicted phases of these elements, in the same method. Most of those were relaxed by a learned potential and then loosely by DFT, which in a few left the potential's cell as it was.", "In our tests the cohesive energies of 22 transition metals missed by 0.4 eV per atom on average, and a compound carries its elements' errors in proportion.", "The states at the Fermi level are averaged over about 0.1 eV.", "A label such as Ca1 counts that element's sites, in the structure's order.", "The formation energy is relative to fcc Ca, fcc Pd (ferromagnetic in r²SCAN, unlike the real metal; the moments lower that metal by about 10 meV per Pd atom) and fcc Ag.", "Our list of phases has no other structure of this formula, so none was compared."], "structure": {"cell": {"a": 5.417, "c": 26.658}, "sites": [["Ca", "3a", 0, 0, 0], ["Ca", "6c", 0, 0, 0.1398], ["Pd", "3b", 0, 0, 0.5], ["Pd", "18h", 0.1654, 0.8346, 0.2482], ["Ag", "6c", 0, 0, 0.3335]], "relaxed_in": "r²SCAN", "before_relaxation": {"source": "a calculated one from the Alexandria database", "space_group": "R-3m", "cell": {"a": 5.474, "c": 26.887}, "sites": [["Ca", "3a", 0, 0, 0], ["Ca", "6c", 0, 0, 0.1399], ["Pd", "3b", 0, 0, 0.5], ["Pd", "18h", 0.1652, 0.8348, 0.2479], ["Ag", "6c", 0, 0, 0.3335]]}}, "values": {"formation_energy_eV_per_atom": -0.549, "energy_above_hull_meV_per_atom": 9, "cohesive_energy_eV_per_atom": 3.94, "band_gap_eV": 0.0, "states_at_fermi_level_per_eV_per_atom": 0.36, "unenhanced_sommerfeld_coefficient_mJ_per_K2_per_mol_of_atoms": 0.85, "density_g_per_cm3": 7.95, "volume_Å3_per_atom": 18.82, "magnetic_order": "none", "dimensions_of_bonding": 3, "is_polar": false, "nearest_neighbours_Å": {"Pd–Pd": 2.68, "Pd–Ag": 2.75, "Ca–Pd": 3.08, "Ca–Ag": 3.13}, "neighbours": {"Ca1": "6 Ag at 3.13 Å, 12 Pd at 3.53 Å and 2 Ca at 3.73 Å", "Ca2": "12 Pd (6 at 3.08, 3 at 3.21 and 3 at 3.28 Å) and 4 Ca (3 at 3.44 and 1 at 3.73 Å)", "Pd1": "6 Pd at 2.68 Å and 6 Ca at 3.21 Å [icosahedron]", "Pd2": "5 Pd (1 at 2.68, 2 at 2.69 and 2 at 2.73 Å), 2 Ag at 2.75 and 2.76 Å and 5 Ca (2 at 3.08, 1 at 3.28 and 2 at 3.53 Å) [icosahedron]", "Ag": "6 Pd (3 at 2.75 and 3 at 2.76 Å), 3 Ca at 3.13 Å and 3 Ag at 3.13 Å"}, "lowest_mixture_of_other_formulas": [{"formula": "CaPd2", "space_group": "Fd-3m", "share_of_atoms": 0.6, "formation_energy_eV_per_atom": -0.716, "structure_is_from": "the Materials Project"}, {"formula": "PdAg3", "space_group": "P4/mmm", "share_of_atoms": 0.2, "formation_energy_eV_per_atom": -0.075, "structure_is_by_analogy": true}, {"formula": "Ca3Pd8Ag", "space_group": "R3m", "share_of_atoms": 0.2, "formation_energy_eV_per_atom": -0.566, "structure_is_from": "OQMD"}], "energy_above_that_mixture_meV_per_atom": 9}, "notes_on_the_results": {"notes": ["The relaxed crystal is itself among the listed phases, one from Alexandria.", "No lower state came from starting with parallel spins."]}, "run_times": {"relaxation_and_ground_state": ["The learned potential PET-MAD, first guess at the structure, which DFT may not use (12 atoms): 14 s on 4 vCPUs (AMD EPYC).", "r²SCAN single point, 5 runs (12 atoms): from 10 s (49 k-points, spin-polarised) to 25 s (500 k-points) on 4 vCPUs (AMD EPYC), summing to 88 s.", "r²SCAN relaxation (12 atoms, 196 k-points, 4 steps): 14 s on 16 vCPUs (AMD EPYC).", "r²SCAN single point with band energies (12 atoms, 242 k-points, bands at 98 k-points): 15 s on 16 vCPUs (AMD EPYC).", "Together these used 15 vCPU-minutes."]}}